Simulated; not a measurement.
{"formula": "BiSb4S8", "space_group": "F-43m", "property": "electric field gradients and quadrupole couplings", "method": {"name": "r²SCAN+rVV10", "program": "dft", "known_error": "In our tests on 74 crystals, 83 quadrupole couplings of various elements lay typically 10% from the measured ones, and within 25% four times in five, though small ones can be far off."}, "notes": ["The gradients are for atoms at rest. Vzz is the tensor's principal value of largest size. A coupling is the size of eQVzz/h, for the isotope's tabulated quadrupole moment Q (Stone, IAEA, INDC(NDS)-0833, 2021). A site's number counts its element's sites in the structure's order.", "Spin–orbit coupling is left out, which can move the gradients at and beside Bi and Sb. In our tests it moved some heavy elements' by next to nothing, and Bi's in Bi₂Se₃ by over half."], "caution": "Some of these results are doubtful; see the notes after them.", "structure": {"cell": {"a": 11.334}, "sites": [["Bi", "4a", 0, 0, 0], ["Sb", "16e", 0.3826, 0.3826, 0.3826], ["S", "16e", 0.1335, 0.1335, 0.1335], ["S", "16e", 0.6159, 0.6159, 0.6159]], "relaxed_in": "r²SCAN+rVV10", "starting_structure": "a calculated one from the Alexandria database"}, "values": {"sites": {"Bi": {"Vzz_1e21_V_per_m2": 0.0}, "Sb": {"Vzz_1e21_V_per_m2": -3.84, "asymmetry": 0.0, "Vzz_axis": "along ⟨111⟩", "isotope": "121Sb", "quadrupole_coupling_size_MHz": 50.5, "highest_NQR_line_MHz": 15.1}, "S1": {"Vzz_1e21_V_per_m2": 6.27, "asymmetry": 0.0, "isotope": "33S", "quadrupole_coupling_size_MHz": 10.5, "highest_NQR_line_MHz": 5.26}, "S2": {"Vzz_1e21_V_per_m2": -3.35, "asymmetry": 0.0, "isotope": "33S", "quadrupole_coupling_size_MHz": 5.62, "highest_NQR_line_MHz": 2.81}}}, "ground_state": {"method": "r²SCAN+rVV10", "program": "dft", "energy_above_hull_meV_per_atom": 155, "magnetic_order": "none"}, "notes_on_the_results": {"notes": ["Among the atoms of Sb, Vzz lies along 4 different directions.", "By Löwdin's projections, Sb's p orbital along the axis of Vzz holds 0.79 electrons, and the two across it 0.74 each on average. These counts move charge from anions to cations, so they compare only between sites with like neighbours, and to about 0.03 electron. In our tests an imbalance of under 0.2 electron followed the gradient poorly.", "At S1 and S2, a coarser mesh of k-points may change the gradient by up to a quarter, or by 0.04 × 10²¹ V/m² where it is small.", "The remaining notes are on the crystal's structure and ground state.", "The ground state's Fermi level lies about 0.1 eV below a gap of about 1.5 eV, with 1 hole between them for every 13 atoms."]}, "run_times": {"this_property": ["r²SCAN+rVV10 single point with electric field gradients (13 atoms, 8×8×8 k-mesh): 20 s on 16 vCPUs (AMD EPYC).", "r²SCAN+rVV10 single point with electric field gradients (13 atoms, 6×6×6 k-mesh): 28 s on 4 vCPUs (AMD EPYC).", "r²SCAN+rVV10 single point (13 atoms, 6×6×6 k-mesh): 36 s on 4 vCPUs (AMD EPYC).", "Together these used 9.6 vCPU-minutes."]}}